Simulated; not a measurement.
{"material": "amorphous Bi₆₃Pb₂₄Zn₁₃ oxide", "nominal_atomic_percent": {"Bi": 27.21, "O": 56.8, "Pb": 10.37, "Zn": 5.62}, "how_its_cells_were_made": "The learned potential PET-MAD-S 1.6 cooled 6 melts of about 102 atoms (starting temperature 4000 to 4400 K) at 88 to 97 K/ps, with its pressure corrected to DFT's, to 45% of their starting temperature, and then to 300 K in a few ps. VASP, in r²SCAN+rVV10 without spin, then relaxed each glass's atoms and volume at 0 K. Springs kept the hot anions from pairing. So fast a quench leaves more disorder than a real glass has, and the composition may really crystallise or unmix.", "cell": "Number 2 of 6. One cell's values scatter about the glass's.", "atoms_in_the_cell": {"Bi": 28, "O": 58, "Pb": 11, "Zn": 5}, "structure": {"method": "A learned potential's quench, last relaxed in r²SCAN+rVV10 by our DFT code.", "cubic_cell_side_angstrom": 12.347, "positions_angstrom": {"Bi": [[0.45, 2.26, 8.7], [8.47, 7.34, 5.77], [12.11, 8.88, 0.05], [5.99, 8.75, 11.93], [9.24, 1.35, 1.17], [2.9, 3.52, 11.82], [5.78, 5.06, 6.04], [8.87, 9.52, 1.26], [11.87, 5.03, 12.04], [11.58, 10.05, 6.45], [2.83, 7.19, 0.05], [3.08, 1.82, 6.71], [2.05, 10.0, 9.51], [2.04, 9.38, 3.2], [11.52, 1.79, 5.48], [0.43, 1.55, 1.25], [3.21, 0.84, 3.44], [5.34, 8.07, 3.16], [7.0, 12.13, 11.25], [11.16, 11.47, 10.32], [6.32, 1.38, 8.13], [4.23, 8.04, 6.66], [10.77, 7.35, 9.18], [5.78, 10.19, 8.72], [8.4, 5.84, 11.81], [12.31, 6.3, 6.06], [7.64, 5.58, 2.76], [11.16, 7.42, 2.99]], "O": [[5.8, 7.38, 5.47], [9.39, 5.6, 10.02], [6.94, 12.0, 4.98], [10.16, 8.04, 0.41], [1.64, 7.96, 1.65], [10.34, 11.9, 1.15], [5.43, 10.02, 6.69], [11.45, 2.0, 2.82], [8.99, 0.68, 11.29], [12.17, 5.06, 4.32], [7.06, 0.87, 0.75], [7.25, 5.89, 7.36], [2.54, 9.53, 11.5], [4.15, 5.89, 7.2], [5.29, 1.24, 3.01], [2.2, 2.45, 1.94], [11.47, 9.41, 2.39], [0.41, 6.9, 11.84], [2.99, 5.11, 0.81], [5.62, 5.99, 3.04], [7.34, 3.44, 2.62], [8.01, 10.2, 11.77], [11.42, 3.04, 7.29], [8.85, 8.13, 8.65], [11.89, 8.29, 7.51], [9.55, 9.74, 6.05], [8.34, 1.96, 8.39], [10.25, 6.19, 6.47], [0.19, 4.39, 1.54], [7.25, 8.14, 1.15], [1.04, 4.11, 10.96], [5.74, 3.25, 7.42], [7.97, 5.38, 4.84], [3.57, 10.46, 2.3], [7.97, 11.48, 7.86], [5.46, 10.92, 0.1], [3.56, 12.27, 5.43], [10.91, 1.03, 9.27], [2.07, 3.56, 7.78], [4.58, 7.9, 1.06], [3.87, 4.63, 10.32], [0.92, 11.66, 10.07], [0.84, 12.1, 2.19], [1.12, 1.02, 7.12], [9.16, 7.62, 3.64], [2.74, 2.51, 4.76], [10.1, 0.32, 6.06], [6.86, 6.83, 10.82], [12.08, 7.99, 4.82], [5.43, 8.11, 8.55], [8.48, 0.65, 3.03], [9.85, 3.02, 4.95], [10.71, 10.86, 8.32], [7.4, 3.93, 11.82], [3.42, 8.05, 4.09], [3.86, 10.98, 9.17], [11.4, 9.05, 10.33], [5.91, 1.93, 10.08]], "Pb": [[2.53, 5.47, 8.71], [11.23, 11.52, 3.14], [10.63, 4.09, 3.06], [6.52, 11.75, 2.63], [9.42, 2.6, 10.25], [9.23, 4.12, 6.95], [6.06, 4.24, 9.77], [3.31, 11.39, 0.28], [2.05, 4.53, 2.97], [5.91, 2.85, 1.07], [7.56, 2.06, 4.48]], "Zn": [[8.96, 9.9, 8.12], [5.25, 11.58, 5.65], [8.5, 11.4, 5.82], [7.14, 7.04, 8.9], [9.58, 0.42, 7.93]]}}, "density": {"method": "The volume that VASP's r²SCAN+rVV10 gave after the learned potential's quench.", "known_error": "It was 4% from the measured density (root mean square) in 45 oxide glasses and dense films.", "g_per_cm3": 8.28}, "thermal_conductivity": {"method": "Calculated by the harmonic theory of Allen and Feldman, in r²SCAN+rVV10 without spin, by our plane-wave PAW DFT code. That relaxed the cell's atoms again at its volume, to 0.003 eV/Å, and found its force constants by perturbation theory, at 500 eV and Γ. They were interpolated to 4×4×4 wavevectors, with the long-ranged forces of the Born charges. A mode's diffusivity sums its couplings to the others by the heat flux, and we gave that sum's delta function a Gaussian's standard deviation of 0.64 meV, which is four spacings of the lower half of the modes. The modes have Bose–Einstein statistics, and the structure is frozen at every temperature. Anharmonicity, the long free paths of sound waves, any electrons' heat and a film's interfaces are left out.", "known_error": "It usually reads low, and it failed its check on films. For about 55 bulk oxide glasses at room temperature, it gave a median 0.8 of the measured value, and 0.65 to 1.1 for eight in ten. About a quarter of those were measured as diffusivities, which we multiplied by our own heat capacities. For 19 oxide and nitride films the median was 0.8 too, but that range was 0.5 to 1.6, and it predicted the changes between one laboratory's films no better than assuming none. In–Zn and In–Ga–Zn oxides read 0.45 to 0.75, and no oxide of Hf or Zr could be checked. Other temperatures are nearly unchecked, and the cold values can be much lower still, as Si₃N₄'s was at 100 K.", "at_300_k_w_per_m_k": 0.388, "along_x_y_and_z_at_300_k_w_per_m_k": [0.378, 0.388, 0.398], "by_temperature_w_per_m_k": {"100 K": 0.233, "150 K": 0.293, "200 K": 0.337, "250 K": 0.367, "300 K": 0.388, "400 K": 0.413, "500 K": 0.427, "600 K": 0.434}}, "dielectric_response": {"method": "Perturbation theory in r²SCAN+rVV10 by our DFT code, on a shifted 2×2×2 mesh, with the ions' part from the harmonic modes at Γ. One soft mode can dominate that part in a cell.", "known_error": "These weren't themselves checked against measurements. In 356 oxide cells both constants were a median 2% above those of a method in VASP, whose static constant erred by about 25% against measured oxides. That one was 1.6 to 1.8 times too high for five of nine films with much La or Zr, and only 0.4 to 0.6 of the four highest measured constants, those of Nb₂O₅, SrTa₂O₆, LaLuO₃ and a bismuth borate.", "electronic_dielectric_constant": 5.26, "static_dielectric_constant": 23.6, "mean_born_charges_e": {"Bi": 3.67, "O": -2.51, "Pb": 2.92, "Zn": 2.12}}, "run_times": ["r²SCAN+rVV10 relaxation, perturbation theory with a field and Allen–Feldman sums in our DFT code (102 atoms): 1,188 s on 16 vCPUs (AMD EPYC)."]}